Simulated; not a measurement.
{"formula": "La2GaAl", "space_group": "P2_1/m", "property": "Bader charges", "method": {"name": "r²SCAN, with Bader's analysis of the density", "program": "our DFT code", "known_error": "In our tests on over 100 crystals, our DFT code's and VASP's mean charges of an element differed by 0.01 e in the median, and by about 0.3 e at most, in perchlorates, where our DFT code's match a calculation with all the electrons."}, "notes": ["A Bader charge is not an oxidation state: in a salt it's usually smaller, and in an alloy it also counts how the atoms share the space.", "Our own script averages the atoms' charges, and gives any maximum of the density on a bond between two like atoms of a non-metal or metalloid to those atoms.", "Electrons between the atoms, as in an electride, count as an atom's unless the density has a maximum there."], "caution": "The crystal's structure or ground state is in some doubt; see the notes after the results.", "structure": {"cell": {"a": 6.249, "b": 4.287, "c": 9.065, "beta": 108.02}, "sites": [["La", "2e", 0.2103, 0.25, 0.4295], ["La", "2e", 0.7128, 0.25, 0.9298], ["Ga", "2e", 0.1489, 0.25, 0.786], ["Al", "2e", 0.6561, 0.25, 0.2798]], "relaxed_in": "r²SCAN", "starting_structure": "a calculated one from the Alexandria database"}, "values": {"mean_charges_e": {"La": 1.21, "Ga": -1.81, "Al": -0.61}, "mean_basin_volumes_Å3": {"La": 27.7, "Ga": 32.7, "Al": 27.4}}, "ground_state": {"method": "r²SCAN", "program": "our DFT code", "energy_above_hull_meV_per_atom": 22, "magnetic_order": "ferromagnetic", "kind_of_order_is_decided_in_this_method": false}, "notes_on_the_results": {"notes": ["The remaining notes are on the crystal's structure and ground state.", "The magnetic order is undecided, since the lowest states are too close to rank with confidence. DFT often gives a metal weak moments that the real one lacks, so this one's may not be real."]}, "run_times": {"this_property": ["Our DFT code, r²SCAN single point with Bader charges, 2 runs (8 atoms, 378 k-points, spin-polarised): 31 to 38 s each on 16 vCPUs (AMD EPYC)."]}}